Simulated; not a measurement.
{"formula": "Na2Ga2O2SeS", "space_group": "Pm", "property": "effective masses", "method": {"name": "r²SCAN without spin–orbit coupling or phonons, as the bare bands' conductivity masses, averaged over each edge's carriers at 300 K", "program": "The DFT code and BoltzTraP2 26.3.1", "known_error": "In our tests against HSE06 with spin–orbit coupling, r²SCAN's mean masses were 8% off for the electrons of 12 semiconductors and 13% off for the holes of nine, which were mostly too light."}, "notes": ["A carrier's mass is the harmonic mean over directions.", "The distance to the next band is the least at one k-point, among the states within 0.1 eV of the edge.", "Coordinates of k are in the reciprocal axes of the conventional cell.", "The remaining notes are on the crystal's structure and ground state.", "The gap in r²SCAN is typically 20 to 30% too narrow, by our tests."], "structure": {"cell": {"a": 5.647, "b": 3.734, "c": 7.25, "beta": 90.12}, "sites": [["Na", "1a", 0, 0, 0], ["Na", "1a", 0.4884, 0, 0.5726], ["Ga", "1b", 0.0819, 0.5, 0.3967], ["Ga", "1b", 0.581, 0.5, 0.1628], ["O", "1b", 0.4102, 0.5, 0.3783], ["O", "1b", 0.9106, 0.5, 0.1816], ["Se", "1a", 0.9819, 0, 0.5898], ["S", "1a", 0.4911, 0, 0.9889]], "relaxed_in": "r²SCAN", "starting_structure": "a calculated one from the Open Quantum Materials Database"}, "values": {"electron_mass_mₑ": 0.29, "electron_masses_by_direction_mₑ": {"along b": 0.21, "at 13° from c": 0.34, "at 13° from the normal to the bc plane": 0.36}, "electron_density_of_states_mass_mₑ": 0.29, "effective_density_of_conduction_states_at_300_K_per_cm3": 3.9e+18, "conduction_bottom_at": "Γ", "distance_to_the_next_conduction_band_eV": 1.74, "hole_mass_mₑ": 0.74, "hole_masses_by_direction_mₑ": {"along b": 0.27, "at 6° from a": 5.9, "at 6° from the normal to the ab plane": 8.9}, "hole_density_of_states_mass_mₑ": 2.1, "effective_density_of_valence_states_at_300_K_per_cm3": 7.8e+19, "valence_top_at": "zone-boundary point k = (0, 0, 0.5)", "distance_to_the_next_valence_band_eV": 0.16}, "ground_state": {"method": "r²SCAN", "program": "dft", "energy_above_hull_meV_per_atom": 9, "magnetic_order": "none"}, "run_times": {"this_property": ["r²SCAN single point with band energies (8 atoms, 60 k-points, bands at 95 k-points): 30 s on 4 vCPUs (Intel Xeon).", "r²SCAN single point with band energies, 4 runs (8 atoms, 60 k-points): from 5 s (bands at 320 k-points) to 8 s (bands at 254 k-points) on 16 vCPUs (AMD EPYC), summing to 27 s.", "BoltzTraP2, band interpolation and Boltzmann transport (8 atoms, 3 bands, 603 irreducible k-points): 6 s on 4 vCPUs (AMD EPYC).", "Together these used 9.6 vCPU-minutes."]}}